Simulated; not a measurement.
{"formula": "La3B2N3", "space_group": "P2/m", "property": "orbital make-up of the electronic states", "method": {"name": "r²SCAN, with Löwdin's projections of the states", "program": "our DFT code", "known_error": "In our tests on 61 crystals, our DFT code and VASP agreed within 0.05 eV on a centre and 1 point on a share nine times in ten, but another choice of orbitals often changes a share by 10 to 60% of itself, and typically moves a centre by 0.1 eV, or by 0.3 for an early metal's d and 0.7 for a metal's p."}, "notes": ["Our DFT code projects the states on free atoms' orbitals, made orthogonal by Löwdin's method, and our own script averages over energy, so counts and shares are approximate.", "A shell's centre is the mean energy of the middle 80% of its filled states, over all its element's atoms, and its marks are the means around their 10% and 90% points. Its count includes its share of the bonds, so a formally empty shell has one too.", "What a shell has below the lowest energy that is counted, as in the 2s bands of N, O and F, is left out, so its count can be short.", "Energies are from the Fermi level, and states are counted down to −12 eV. A shell may have gaps between its marks, so its centre is a mean and needn't be a level. Weight in a distant band can pull a mark far out, and the centre too.", "Densities of states are of both spins, and are converged to about 5%, except beside narrow peaks and in dips. Those at the Fermi level are averaged over about 0.1 eV, so beside a steep edge they take in its tail.", "The rest of the states lies in shells that aren't named, such as most elements' outer s, or in no orbital, as between the atoms. Most metals' empty p shells aren't projected on, so their neighbours' counts and shares take in part of that weight.", "The d shell of La is wide enough to take in part of the neighbours' states, so its weight in the filled states and at the Fermi level can be too high.", "The f shell of La is empty in the free atom, so its count is mixed in from other states, and its weight in the filled states and at the Fermi level depends much on the projection."], "structure": {"cell": {"a": 3.714, "b": 3.816, "c": 9.043, "beta": 99.44}, "sites": [["La", "1a", 0, 0, 0], ["La", "2n", 0.3864, 0.5, 0.7013], ["B", "2m", 0.1414, 0, 0.4386], ["N", "1e", 0.5, 0.5, 0], ["N", "2m", 0.1081, 0, 0.2802]], "relaxed_in": "r²SCAN", "starting_structure": "a calculated one, made by putting other elements into a structure from the Materials Project or the Crystallography Open Database and relaxing it with the learned potential PET-OMat"}, "values": {"filled_shells": {"La 5d": {"electrons_per_atom": 1.5, "centre_eV": -2.77, "lower_mark_eV": -5.9, "upper_mark_eV": -0.6}, "La 4f": {"electrons_per_atom": 0.2, "centre_eV": -2.28, "lower_mark_eV": -5.1, "upper_mark_eV": -0.4}, "B 2p": {"electrons_per_atom": 2.0, "centre_eV": -4.0, "lower_mark_eV": -7.6, "upper_mark_eV": -0.7}, "N 2p": {"electrons_per_atom": 3.9, "centre_eV": -3.5, "lower_mark_eV": -5.7, "upper_mark_eV": -1.5}}, "states_at_the_fermi_level_per_eV_per_atom": 0.2, "mean_states_per_eV_per_atom_in_ranges_from_the_fermi_level": {"−1.5 to 0 eV": 0.3, "−0.3 to 0 eV": 0.19, "0 to 0.3 eV": 0.22, "0 to 1.5 eV": 0.26}, "shares_at_the_fermi_level_percent": {"La 5d": 48, "B 2p": 25, "N 2p": 13, "La 4f": 9, "the rest": 5}, "states_at_the_fermi_level_per_eV_per_atom_of_its_element": {"La 5d": 0.26, "La 4f": 0.051, "B 2p": 0.2, "N 2p": 0.072}}, "ground_state": {"method": "r²SCAN", "program": "our DFT code", "energy_above_hull_meV_per_atom": 30, "magnetic_order": "none"}, "notes_on_the_results": {"notes": ["Within 1.5 eV of the Fermi level the density of states, per eV and atom and averaged over about 0.1 eV, is highest (0.41) at the lower end of that range. Within 1.5 eV of the Fermi level it is lowest (0.19) at −0.10 eV."]}, "run_times": {"this_property": ["Our DFT code, r²SCAN single point with density of states (8 atoms, 360 k-points, 2,448-point k-mesh for the density of states): 25 s on 16 vCPUs (AMD EPYC)."]}}